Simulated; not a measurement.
{"formula": "Mg2Ge", "space_group": "Fm-3m", "property": "the electronic and static permittivities, Born charges and optical vibrations at Γ", "method": {"name": "the dielectric response, starting from the crystal as relaxed in RPBE", "program": "our DFT code", "run_in": "RPBE", "as_run": ["Our DFT code calculated the response to a field and the vibrations at Γ by perturbation theory in RPBE, for the relaxed crystal. The k-mesh may be coarse for the vibrations. It wasn't refined further, since a small error in their forces would change the static permittivity by under 4%."], "by_quantity": ["birefringence: RPBE, of the electrons alone, at long wavelengths; in size", "refractive index: RPBE, of the electrons alone, at long wavelengths"], "in_general": "Perturbation theory gives the electronic permittivity and, except in most magnets, the Born charges. Where it can't take the ground state's functional, another stands in. Harmonic vibrations give the ions' part. Against measurements, r²SCAN's electronic permittivity was typically 5% off (HSE06's 2%), at worst 31% high or 66% low, and the top frequency 3%. Across 120 crystals, r²SCAN's static permittivity was typically 4% off below 20, and 21% above. Our DFT code gives the electrons' response and force constants. A repeat uses VASP. Our own scripts take slopes where runs give only forces or Berry phases, impose symmetry and sum rules, find the modes, and apply Gonze and Lee's formulas.", "caveats": ["In our tests r²SCAN's ε∞ was 7% above measurement in GaAs, but 29% in Cu₂O, whose band edge has d states."]}, "notes": ["Our DFT code calculated the response to a field and the vibrations at Γ by perturbation theory in RPBE, for the relaxed crystal. The k-mesh may be coarse for the vibrations. It wasn't refined further, since a small error in their forces would change the static permittivity by under 4%."], "caution": "Some of these results are doubtful; see the notes after them.", "values": {"electronic_permittivity": 17.09, "static_permittivity": 25.5, "refractive_index": 4.135, "birefringence": 0, "lowest_optical_vibration_at_Γ_in_cm⁻¹": 202, "highest_vibration_at_Γ_without_the_longitudinal_shift_in_cm⁻¹": 244, "highest_vibration_at_Γ_with_the_longitudinal_shift_in_cm⁻¹": 246}, "structure": {"cell": {"a": 6.483}, "sites": [["Mg", "8c", 0.25, 0.25, 0.25], ["Ge", "4a", 0, 0, 0]], "relaxed_in": "RPBE", "starting_structure": "a measured one from the Crystallography Open Database"}, "notes_on_the_results": {"notes": ["Electronic permittivity ε∞, with the ions held: 17.09. Well below the gap and above the vibrations, the mean gives a refractive index of 4.135. In RPBE, whose gaps are usually too narrow, the least direct gap is only 0.89 eV, so the index and the figures that follow from it may be too large. In our tests r²SCAN's ε∞ was 7% above measurement in GaAs, but 29% in Cu₂O, whose band edge has d states.", "Born charges in e, as means over directions: Mg +1.85, Ge −3.71.", "Static permittivity, with the ions free and the cell held: 25.5. The ions' part comes from the vibration at 202 cm⁻¹, whose kinetic energy is 60% Mg and 40% Ge.", "Optical vibrations at Γ, without the longitudinal shift, in cm⁻¹: 202* (×3), 244 (×3). Those marked * are infrared-active. The lowest one's kinetic energy is 60% Mg and 40% Ge, and the highest one's 100% Mg. With the field that a long polar wave brings, the highest frequency in any direction is 246 cm⁻¹, and that vibration's kinetic energy is 60% Mg and 40% Ge."], "on_the_method": {"caveats": ["In RPBE, whose gaps are usually too narrow, the least direct gap is only 0.89 eV, so the index and the figures that follow from it may be too large."]}}, "run_times": {"this_calculation": ["Our DFT code, RPBE DFPT Γ-point phonons, permittivity and Born charges with their ground state (3 atoms, 7×7×7 k-mesh, 10×10×10 non-uniform k-mesh for the field's response in a reduced basis): 56 s on 4 vCPUs (Intel Xeon)."]}}